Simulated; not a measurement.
{"formula": "Ce3AgGeS7", "space_group": "P6_3", "property": "lattice thermal conductivity", "of": {"temperature_K": 300}, "method": {"name": "the phonons' Boltzmann equation with three-phonon, four-phonon and isotope scattering but none by spins, and wave-like tunnelling between branches, on forces from r²SCAN", "program": "The DFT code, phono3py 4.13 and FourPhonon 1.3, with our own scripts for the force constants", "known_error": "In our test of r²SCAN near 300 K on 44 crystals that are bonded in three dimensions, it lay typically 13% above single crystals' measured values and 50% above polycrystals', and one in ten was off by a factor of 2. None of those was a metal or a magnet, or held hydrogen."}, "notes": ["The crystal is taken as perfectly ordered, and any mixing of its elements on one kind of site, as in a solid solution, would usually lower the conductivity, and greatly if their masses differ widely.", "The conductivity is a mean over directions, for the perfect lattice as it is at 0 K, whether or not that survives to this temperature.", "The force constants were fitted to the forces in 58 randomly displaced supercells, with Born charges found by perturbation theory with PBEsol+U, on the crystal as relaxed in that, with a U of 4 eV on Ce.", "The forces are those of the ferromagnetic state that was calculated, at 0 K. Heat that the spins carry is left out, and so is their scattering of phonons. That scattering would lower the lattice's part, above all where the spins are disordered. In our test at 300 K, MnF₂, MnO and MnTe, and NiO and Fe₂O₃ with a U, came out at 0.7 to 1.4 times their measured conductivities, but Cr₂O₃ at 3.4 times.", "The strongest bonds set the cubic forces' share, which says little of a loosely held atom.", "The carriers' medians are weighted by the heat that each mode carries, and that of the free path needn't be the product of the other two. These medians follow whichever modes still carry the heat, so more scattering can raise them.", "The carriers' speed along a direction is only its part that way, and the figures that name no direction are of the mean.", "Branches are counted from the lowest at each wavevector.", "The phonons' mesh has 275 wavevectors, and a listed mode's share of the heat is that of all its equivalent wavevectors together. The modes nearest Γ also stand for the longer waves that the mesh misses, so their shares, and those of the lowest frequencies, depend on the mesh.", "Tunnelling between branches is in the conductivity, and is left out of the shares of the heat and of the medians.", "The heat capacity and the diffusivity too are the vibrations' alone.", "Wavevectors q are in the reciprocal axes of the conventional cell.", "The remaining notes are on the crystal's structure and ground state.", "r²SCAN leaves the 4f electron of trivalent Ce at the Fermi level, which can make an insulator a metal. A partly filled 4f shell has several states in r²SCAN, and a calculation can end in one that is up to 0.1 eV per atom above the lowest.", "r²SCAN can choose the wrong magnetic order, or give one to a crystal that really has none."], "caution": "Some of these results are doubtful; see the notes after them.", "structure": {"cell": {"a": 10.391, "c": 5.852}, "sites": [["Ag", "2a", 0, 0, 0], ["Ce", "6c", 0.1265, 0.3595, 0.4456], ["Ge", "2b", "1/3", "2/3", 0.8602], ["S", "2b", "1/3", "2/3", 0.2341], ["S", "6c", 0.0935, 0.2665, 0.9643], ["S", "6c", 0.1089, 0.587, 0.7086]], "relaxed_in": "r²SCAN", "starting_structure": "a calculated one from the Materials Project"}, "values": {"conductivity_W_per_m_K": 1.8, "conductivity_by_axis_W_per_m_K": {"a": 1.4, "b": 1.4, "c": 2.8}, "isotopically_pure_conductivity_W_per_m_K": 1.9, "conductivity_in_100_nm_grains_W_per_m_K": 1.4, "conductivity_by_axis_within_one_100_nm_grain_W_per_m_K": {"a": 0.98, "b": 0.98, "c": 2.1}, "frequency_below_which_heat_is_carried_in_100_nm_grains_cm-1": {"50%": 46, "90%": 97}, "percent_of_heat_by_the_lowest_three_branches_in_100_nm_grains": 56, "lattice_thermal_diffusivity_mm2_per_s": 1.1, "isochoric_heat_capacity_MJ_per_m3_K": 1.68, "heat_carriers": {"median_free_path_nm": 25, "median_speed_km_per_s": 2.3, "median_lifetime_ps": 13, "percent_of_heat_capacity_that_carries_half_the_heat": 0.82}, "heat_carriers_along_the_best_direction": {"median_speed_km_per_s": 1.7, "median_lifetime_ps": 9.2, "percent_of_heat_capacity_that_carries_half_the_heat": 1.0}, "heat_carriers_along_the_worst_direction": {"median_speed_km_per_s": 1.6, "median_lifetime_ps": 14, "percent_of_heat_capacity_that_carries_half_the_heat": 0.26}, "frequency_below_which_heat_is_carried_cm-1": {"50%": 42, "90%": 90}, "percent_of_heat_by_frequency_cm-1": {"0 to 20": 15, "20 to 40": 31, "40 to 60": 31, "60 to 80": 11, "80 to 100": 5, "100 to 120": 3, "over 120": 4}, "percent_of_heat_by_branch": {"1": 22, "2": 28, "3": 12, "4": 13, "5": 4, "6": 3, "7 to 72": 17}, "modes_that_carry_the_most_heat": [{"branch": 4, "at": "q = (1/5, 0, 1/11)", "equivalent_wavevectors": 12, "frequency_cm-1": 43, "speed_km_per_s": 3.9, "lifetime_ps": 14, "percent_of_heat": 6.8}, {"branch": 2, "at": "q = (1/5, 0, 1/11)", "equivalent_wavevectors": 12, "frequency_cm-1": 23, "speed_km_per_s": 2.4, "lifetime_ps": 31, "percent_of_heat": 5.9}, {"branch": 2, "at": "q = (1/5, 0, 0)", "equivalent_wavevectors": 6, "frequency_cm-1": 19, "speed_km_per_s": 2.5, "lifetime_ps": 43, "percent_of_heat": 5.3}, {"branch": 1, "at": "q = (1/5, 0, 0)", "equivalent_wavevectors": 6, "frequency_cm-1": 19, "speed_km_per_s": 2.3, "lifetime_ps": 46, "percent_of_heat": 4.8}, {"branch": 1, "at": "q = (1/5, 0, 1/11)", "equivalent_wavevectors": 12, "frequency_cm-1": 22, "speed_km_per_s": 2.3, "lifetime_ps": 24, "percent_of_heat": 4.0}, {"branch": 4, "at": "q = (1/5, 0, 0)", "equivalent_wavevectors": 6, "frequency_cm-1": 36, "speed_km_per_s": 2.6, "lifetime_ps": 21, "percent_of_heat": 2.8}, {"branch": 3, "at": "q = (0, 0, 1/11)", "equivalent_wavevectors": 2, "frequency_cm-1": 24, "speed_km_per_s": 4.4, "lifetime_ps": 32, "percent_of_heat": 2.8}, {"branch": 2, "at": "q = (0, 0, 1/11)", "equivalent_wavevectors": 2, "frequency_cm-1": 14, "speed_km_per_s": 2.6, "lifetime_ps": 87, "percent_of_heat": 2.6}], "heat_capacity_weighted_anharmonic_linewidth_percent_of_frequency": 2.1, "cubic_forces_at_classical_thermal_displacements_percent_of_harmonic": 18, "four_phonon_percent_of_heat_carrying_phonons_scattering": 8, "tunnelling_percent_of_conductivity": 11}, "ground_state": {"method": "r²SCAN", "program": "dft", "energy_above_hull_meV_per_atom": 0, "magnetic_order": "ferromagnetic", "kind_of_order_is_decided_in_this_method": false}, "notes_on_the_results": {"notes": ["The conductivity would be 11% higher without four-phonon scattering, and unchanged in the relaxation-time approximation.", "Our own correction for the longest sound waves, which phono3py's mesh samples poorly, gives 13% of the conductivity.", "The grains' walls are taken to scatter every phonon. The conductivity in grains includes 0.20 W/(m K) of tunnelling, which was calculated again with the walls' scattering added to the modes' widths. The values by axis within one grain include tunnelling.", "Tunnelling isn't calculated again for the mean values without four-phonon scattering and with one isotope of each element, but is held at 0.20 W/(m K).", "By the fitted force constants, the lowest optical mode at Γ is 32 cm⁻¹, moving the atoms mostly along c, with 84% of its kinetic energy on Ag and 11% on Ce; and the lowest mode of the waves that double the cell, at M, is 29 cm⁻¹, moving the atoms mostly along c, with 93% of its kinetic energy on Ag. Under 40 cm⁻¹ the fit can be off by tens of cm⁻¹, and can hide a weak instability. A mode can be low because its atoms are heavy, so these shares needn't show which atom is held most loosely.", "The fitted force constants give no imaginary phonon.", "Its stability wasn't tested further by a spectrum from frozen waves.", "The remaining notes are on the crystal's structure and ground state.", "The magnetic order is undecided, since the lowest states are too close to rank with confidence.", "Beside the open 4f shell of trivalent Ce, the gap in r²SCAN usually opens at the 4f levels, and one of this size was typically a third of HSE06's in our tests."]}, "run_times": {"this_property": ["Drawing of randomly displaced supercells: 2 s on 4 vCPUs (AMD EPYC).", "r²SCAN single point, 62 runs (spin-polarised): from 2.1 min (72 atoms, 3 k-points) to 32 min (120 atoms, 12 k-points) on 16 vCPUs, summing to 7.3 h.", "PBEsol+U single point, with its SCF unconverged (24 atoms, 36 k-points, spin-polarised): 9.2 min on 4 vCPUs (AMD EPYC).", "PBEsol+U single point, 2 runs (24 atoms, spin-polarised): 88 s (112 k-points) and 15 min (36 k-points) on 16 vCPUs (AMD EPYC).", "PBEsol+U single point, 3 runs (24 atoms, spin-polarised): from 49 s (16 k-points, light settings) to 2.5 min (36 k-points) on 4 vCPUs (AMD EPYC), summing to 4.2 min.", "PBEsol+U search for the lowest filling of the orbitals, 2 runs (24 atoms, 12 k-points, spin-polarised, light settings): 81 s to 14 min each on 4 vCPUs (AMD EPYC).", "PBEsol+U relaxation (24 atoms, 36 k-points, spin-polarised, 8 steps): 9.0 min on 16 vCPUs (Intel Xeon).", "PBEsol+U single point with band energies, 2 runs (24 atoms, 112 k-points, spin-polarised): 82 s (bands at 27 k-points) and 2.2 min (bands at 37 k-points) on 16 vCPUs (AMD EPYC).", "PBEsol+U DFPT permittivity and Born charges with their ground state (24 atoms, 45 k-points, 288-point k-mesh for the field's response in a reduced basis, spin-polarised): 9.5 min on 32 vCPUs (AMD EPYC).", "phono3py and FourPhonon, phonon Boltzmann transport with three-phonon scattering and randomly sampled four-phonon processes, after a fit of force constants to given forces (24 atoms, 275 three-phonon q-points): 4.0 min on 16 vCPUs (Intel Xeon).", "Together these used 132 vCPU-hours."]}}